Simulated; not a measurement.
{"formula": "Li2SiTe3", "space_group": "Cmc2_1", "property": "refractive index and optical absorption", "method": {"name": "r²SCAN+rVV10 by independent particles, moved to HSE06's gap, without excitons, local fields, phonons or spin–orbit coupling", "program": "dft", "known_error": "In our tests on 54 crystals with direct gaps over 1.2 eV, it missed the refractive index measured below the gap by 3% on average, while Abbe numbers were about a quarter too high, and absorption near the edge was often only half the measured."}, "notes": ["If p, d or f levels of Te form a band edge, spin–orbit coupling mixes them, which can brighten a weak or forbidden transition, though not one that parity forbids, and can shrink the spread between polarisations.", "The onsets share the error of HSE06's gap. In our tests on 150 semiconductors to which it gave 1 to 4 eV, HSE06 missed the measured gap by 0.3 eV on average, and was up to about 1 eV too narrow in ionic ones.", "Coordinates of k are in the reciprocal axes of the conventional cell.", "The remaining notes are on the crystal's structure and ground state.", "The gap in r²SCAN+rVV10 is typically 20 to 30% too narrow, by our tests.", "With spin–orbit coupling a gap in r²SCAN+rVV10 is usually too narrow, so it needn't be nearer the real one than the gap without."], "caution": "Some of these results are doubtful; see the notes after them.", "structure": {"cell": {"a": 13.208, "b": 7.658, "c": 6.964}, "sites": [["Li", "8b", 0.1647, 0.1488, 0], ["Si", "4a", 0, 0.3411, 0.4869], ["Te", "4a", 0, 0.3439, 0.8622], ["Te", "8b", 0.1574, 0.1937, 0.3881]], "relaxed_in": "r²SCAN+rVV10", "starting_structure": "a guess, made by putting other elements into another crystal's structure, and relaxing or resizing it with learned potentials"}, "values": {"refractive_index_at_long_wavelengths": 2.5, "electronic_permittivity": 6.24, "refractive_index_at_589_nm": 2.79, "refractive_index_at_589_nm_by_polarisation": {"along a": 2.78, "along b": 2.65, "along c": 2.94}, "birefringence_at_long_wavelengths": 0.141, "birefringence_at_589_nm": 0.287, "abbe_number": null, "onset_of_direct_absorption_at_1_per_μm_eV": 2.39, "onset_above_band_gap_eV": 0.4, "onset_of_direct_absorption_at_10_per_μm_eV": 2.76, "direct_absorption_at_589_nm_per_μm": 0, "efficiency_of_an_ideal_solar_cell_0.5_μm_thick_by_direct_absorption_percent": 12.1}, "ground_state": {"method": "r²SCAN+rVV10", "program": "dft", "energy_above_hull_meV_per_atom": 32, "magnetic_order": "none"}, "notes_on_the_results": {"notes": ["Every transition is moved up by 0.48 eV, which makes the least direct gap 2.29 eV, as in HSE06. The band gap in HSE06 is 2.00 eV, and without phonons nothing is absorbed between the two.", "The transition across r²SCAN+rVV10's least direct gap, at a point near k = (1, 0.27, 0.29), is weak: its Kane energy 2|p|²/m is 0.12 eV, as a mean over polarisations (0.35 along a, 0.00 along b and 0.00 along c). The first transition at that point whose mean Kane energy is 1 eV or more lies 0.80 eV higher.", "Some polarisation reaches 1 per μm at 2.32 eV, and at 2.59 eV all of them do, a spread of 0.27 eV. By axis, it is first reached at 2.32 eV along a, 2.59 eV along b and 2.50 eV along c.", "Up to 9 eV, the mean ε₂, smoothed by 0.1 eV, has peaks of 5.1 at 2.9 eV, 10 at 5.5 eV and 8.8 at 6.5 eV.", "The mean index rises by 0.4224 from 656 to 486 nm, for an Abbe number of 4.3, which doesn't count, since the crystal absorbs at or near those wavelengths.", "Sunlight (AM1.5G) offers 14.7 mA/cm² above the band gap of 2.00 eV, of which a film 500 nm thick on a mirror, with no reflection at its front, absorbs 7.8 by direct transitions. With only the radiative loss of a perfect absorber with that gap, a film's efficiency would be 12.1%.", "Spin–orbit coupling, which is left out, narrows the least direct gap by 0.17 eV, and may move the onsets by as much."]}, "run_times": {"this_property": ["HSE06 single point with band energies (12 atoms, 36 k-points, bands at 8 k-points): 41 s on 16 vCPUs (Intel Xeon).", "r²SCAN+rVV10 single point with independent-particle optics (12 atoms, 60 k-points, 121 bands, k·p interpolation between the k-points): 3.3 min on 4 vCPUs (Intel Xeon).", "r²SCAN+rVV10 single point with independent-particle optics (12 atoms, 60 k-points, 1 k-point for the optics, 23 empty bands): 61 s on 4 vCPUs (Intel Xeon).", "Together these used 28 vCPU-minutes."]}}